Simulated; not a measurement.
{"formula": "BaYCuSe3", "space_group": "Cmcm", "property": "effective masses", "method": {"name": "r²SCAN+rVV10 without spin–orbit coupling or phonons, as the bare bands' conductivity masses, averaged over each edge's carriers at 300 K", "program": "The DFT code and BoltzTraP2 26.3.1", "known_error": "In our tests against HSE06 with spin–orbit coupling, r²SCAN's mean masses were 8% off for the electrons of 12 semiconductors and 13% off for the holes of nine, which were mostly too light."}, "notes": ["A carrier's mass is the harmonic mean over directions.", "The distance to the next band is the least at one k-point, among the states within 0.1 eV of the edge.", "Coordinates of k are in the reciprocal axes of the conventional cell.", "The remaining notes are on the crystal's structure and ground state.", "r²SCAN+rVV10 puts Cu's and Ag's filled d levels too high, so such a compound's gap is typically 0.6 to 1.1 eV too narrow, and can close."], "structure": {"cell": {"a": 4.147, "b": 13.908, "c": 10.593}, "sites": [["Ba", "4c", 0, 0.2538, 0.25], ["Y", "4a", 0, 0, 0], ["Cu", "4c", 0, 0.533, 0.25], ["Se", "4c", 0, 0.9321, 0.25], ["Se", "8f", 0, 0.3649, 0.5617]], "relaxed_in": "r²SCAN+rVV10", "starting_structure": "a calculated one from the Materials Project"}, "values": {"electron_mass_mₑ": 0.58, "electron_masses_by_direction_mₑ": {"along a": 0.34, "along b": 0.83, "along c": 0.92}, "electron_density_of_states_mass_mₑ": 0.64, "effective_density_of_conduction_states_at_300_K_per_cm3": 1.3e+19, "conduction_bottom_at": "zone-boundary point k = (0, 1, 0)", "distance_to_the_next_conduction_band_eV": 0.47, "hole_mass_mₑ": 0.74, "hole_masses_by_direction_mₑ": {"along a": 0.4, "along c": 1.1, "along b": 1.4}, "hole_density_of_states_mass_mₑ": 0.81, "effective_density_of_valence_states_at_300_K_per_cm3": 1.8e+19, "valence_top_at": "Γ", "distance_to_the_next_valence_band_eV": 0.02}, "ground_state": {"method": "r²SCAN+rVV10", "program": "dft", "energy_above_hull_meV_per_atom": 0, "magnetic_order": "none"}, "run_times": {"this_property": ["r²SCAN+rVV10 single point with band energies, 6 runs (12 atoms, 48 k-points): from 9 s (bands at 42 k-points) to 29 s (bands at 250 k-points) on 16 vCPUs, summing to 1.9 min.", "BoltzTraP2, band interpolation and Boltzmann transport (12 atoms, 6 bands, 486 irreducible k-points): 12 s on 4 vCPUs (AMD EPYC).", "Together these used 31 vCPU-minutes."]}}